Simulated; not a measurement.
{"formula": "Ag2TiO3", "space_group": "C2/c", "property": "band gap under pressure", "method": {"name": "r²SCAN, from cells of slightly less and more volume with the shape and atoms relaxed, at 0 K", "program": "dft", "known_error": "In our tests of r²SCAN on nine mostly stiff crystals without moments, the gap's dE/d ln V was on average 1.0 eV from the measured one and its dE/dP 7 meV per GPa, though a soft crystal's error per GPa can be many times that."}, "notes": ["The remaining notes are on the crystal's structure and ground state.", "r²SCAN puts Cu's and Ag's filled d levels too high, so such a compound's gap is typically 0.8 to 1.5 eV too narrow, and can close."], "caution": "Some of these results are doubtful; see the notes after them.", "values": {"gap_slope_with_pressure_meV_per_GPa": null, "gap_slope_with_log_volume_eV": null, "least_direct_gap_slope_with_log_volume_eV": null, "hydrostatic_bulk_modulus_GPa": null}, "structure": {"cell": {"a": 17.148, "b": 7.708, "c": 5.001, "beta": 104.95}, "sites": [["Ag", "8f", 0.0945, 0.0939, 0.0846], ["Ag", "8f", 0.2498, 0.3721, 0.2346], ["Ti", "8f", 0.0767, 0.3785, 0.6191], ["O", "4e", 0, 0.4265, 0.25], ["O", "4e", 0, 0.7653, 0.25], ["O", "8f", 0.134, 0.1945, 0.5372], ["O", "8f", 0.1352, 0.4314, 0.9892]], "relaxed_in": "r²SCAN", "starting_structure": "a measured one from the Crystallography Open Database"}, "ground_state": {"method": "r²SCAN", "program": "dft", "energy_above_hull_meV_per_atom": 9, "band_gap_eV": 1.66, "magnetic_order": "none"}, "notes_on_the_results": {"notes": ["Under pressure the cell's shape doesn't follow smoothly, so the numbers that follow may be far off, and don't count as results. With 2% less and more volume (steps of 0.02 in ln V), and the shape and atoms relaxed, the pressure changes by +1.12 and −0.78 GPa, which is a bulk modulus of 47.6 GPa. Each 1% of volume changes a by 1.30%, b by 0.09% and c by 0.17%, and the angles too. The r²SCAN gap changes by −52 meV when squeezed and by −4 meV when stretched. Those make no single slope. The squeezed side alone gives a dE/d ln V of 2.62 eV and the stretched side −0.20, and neither counts as a result. The least direct gap changes by −101 meV when squeezed and by +2 meV when stretched. Those make no single slope. The squeezed side alone gives a dE/d ln V of 5.04 eV and the stretched side 0.08, and neither counts as a result.", "Its elastic constants didn't settle whether the structure is mechanically stable, and these results are for it with its symmetry kept."]}, "run_times": {"this_property": ["r²SCAN relaxation in a fixed cell, 9 runs (24 atoms, 135 k-points): from 23 s (1 step) to 68 s (7 steps) on 16 vCPUs (AMD EPYC), summing to 7.2 min.", "r²SCAN single point with band energies, 3 runs (24 atoms, bands at 47 k-points): from 9 s (32 k-points) to 14 s (30 k-points) on 16 vCPUs (AMD EPYC), summing to 33 s.", "Together these used 2.1 vCPU-hours."]}}